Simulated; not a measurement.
{"formula": "Ag2Ga3", "space_group": "C2/c", "property": "electric field gradients and quadrupole couplings", "method": {"name": "r²SCAN", "program": "dft", "known_error": "In our tests on 74 crystals, 83 quadrupole couplings of various elements lay typically 10% from the measured ones, and within 25% four times in five, though small ones can be far off."}, "notes": ["The gradients are for atoms at rest. Vzz is the tensor's principal value of largest size. A coupling is the size of eQVzz/h, for the isotope's tabulated quadrupole moment Q (Stone, IAEA, INDC(NDS)-0833, 2021). A site's number counts its element's sites in the structure's order."], "caution": "Some of these results are doubtful; see the notes after them.", "values": {"sites": {"Ag": {"Vzz_1e21_V_per_m2": -3.66, "asymmetry": 0.34}, "Ga1": {"Vzz_1e21_V_per_m2": 4.03, "asymmetry": 0.55, "Vzz_axis": "at 37° to its shortest bond (to Ga)", "isotope": "69Ga", "quadrupole_coupling_size_MHz": 16.7, "highest_NQR_line_MHz": 8.74}, "Ga2": {"Vzz_1e21_V_per_m2": -6.99, "asymmetry": 0.34, "Vzz_axis": "at 24° to its shortest bond (to Ag)", "isotope": "69Ga", "quadrupole_coupling_size_MHz": 28.9, "highest_NQR_line_MHz": 14.7}}}, "structure": {"cell": {"a": 12.377, "b": 4.665, "c": 7.987, "beta": 127.03}, "sites": [["Ag", "8f", 0.0601, 0.2381, 0.1354], ["Ga", "4e", 0, 0.7157, 0.25], ["Ga", "8f", 0.2236, 0.0006, 0.0531]], "relaxed_in": "r²SCAN", "starting_structure": "a calculated one from the Alexandria database"}, "ground_state": {"method": "r²SCAN", "program": "dft", "energy_above_hull_meV_per_atom": 89, "magnetic_order": "none"}, "notes_on_the_results": {"notes": ["By Löwdin's projections, Ga1's p orbital along the axis of Vzz holds 0.64 electrons, and the two across it 0.86 each on average; Ga2's p orbital along the axis of Vzz holds 0.79 electrons, and the two across it 0.65 each on average. These counts move charge from anions to cations, so they compare only between sites with like neighbours, and to about 0.03 electron. In our tests such counts followed large changes of a gradient, but not always those of about 10%.", "At Ag, a coarser mesh of k-points may change the gradient by up to a quarter, or by 0.04 × 10²¹ V/m² where it is small."]}, "run_times": {"this_property": ["r²SCAN single point with electric field gradients, 2 runs (10 atoms): 12 s (1,080 k-points) and 66 s (2,268 k-points) on 16 vCPUs.", "r²SCAN single point (10 atoms, 480 k-points): 13 s on 16 vCPUs (AMD EPYC).", "Together these used 24 vCPU-minutes."]}}